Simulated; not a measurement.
{"formula": "RbK2TlBr6", "space_group": "R3", "property": "electric field gradients and quadrupole couplings", "method": {"name": "r²SCAN+rVV10", "program": "dft", "known_error": "In our tests on 74 crystals, 83 quadrupole couplings of various elements lay typically 10% from the measured ones, and within 25% four times in five, though small ones can be far off."}, "notes": ["The gradients are for atoms at rest. Vzz is the tensor's principal value of largest size. A coupling is the size of eQVzz/h, for the isotope's tabulated quadrupole moment Q (Stone, IAEA, INDC(NDS)-0833, 2021). A site's number counts its element's sites in the structure's order.", "Spin–orbit coupling is left out, which can move the gradients at and beside Tl. In our tests it moved some heavy elements' by next to nothing, and Bi's in Bi₂Se₃ by over half.", "We haven't compared a gradient at Tl with measurement, so the known error doesn't cover it.", "The remaining notes are on the crystal's structure and ground state.", "The gap of a halide in r²SCAN+rVV10 is typically 25 to 35% too narrow, by our tests."], "values": {"sites": {"Rb": {"Vzz_1e21_V_per_m2": 1.77, "asymmetry": 0.0, "isotope": "87Rb", "quadrupole_coupling_size_MHz": 5.71, "highest_NQR_line_MHz": 2.85}, "K1": {"Vzz_1e21_V_per_m2": 1.33, "asymmetry": 0.0, "isotope": "39K", "quadrupole_coupling_size_MHz": 1.94, "highest_NQR_line_MHz": 0.972}, "K2": {"Vzz_1e21_V_per_m2": 0.38, "asymmetry": 0.0, "isotope": "39K", "quadrupole_coupling_size_MHz": 0.559, "highest_NQR_line_MHz": 0.28}, "Tl": {"Vzz_1e21_V_per_m2": -0.26, "asymmetry": 0.0}, "Br1": {"Vzz_1e21_V_per_m2": 26.9, "asymmetry": 0.11, "Vzz_axis": "towards a neighbouring Tl", "isotope": "79Br", "quadrupole_coupling_size_MHz": 201, "highest_NQR_line_MHz": 101}, "Br2": {"Vzz_1e21_V_per_m2": 29.9, "asymmetry": 0.11, "Vzz_axis": "towards a neighbouring Tl", "isotope": "79Br", "quadrupole_coupling_size_MHz": 223, "highest_NQR_line_MHz": 112}}}, "structure": {"cell": {"a": 8.068, "c": 20.17}, "sites": [["Rb", "3a", 0, 0, 0], ["K", "3a", 0, 0, 0.2065], ["K", "3a", 0, 0, 0.7217], ["Tl", "3a", 0, 0, 0.5123], ["Br", "9b", 0.0045, 0.7302, 0.5966], ["Br", "9b", 0.0675, 0.3626, 0.104]], "relaxed_in": "r²SCAN+rVV10", "starting_structure": "a calculated one from the Alexandria database"}, "ground_state": {"method": "r²SCAN+rVV10", "program": "dft", "energy_above_hull_meV_per_atom": 45, "magnetic_order": "none"}, "notes_on_the_results": {"notes": ["By Löwdin's projections, Br1's p orbital along the axis of Vzz holds 1.67 electrons, and the two across it 1.94 each on average; Br2's p orbital along the axis of Vzz holds 1.65 electrons, and the two across it 1.94 each on average. These counts move charge from anions to cations, so they compare only between sites with like neighbours, and to about 0.03 electron. In our tests such counts followed large changes of a gradient, but not always those of about 10%."]}, "run_times": {"this_property": ["r²SCAN+rVV10 single point with electric field gradients (10 atoms, 5×5×5 k-mesh): 37 s on 4 vCPUs (Intel Xeon).", "r²SCAN+rVV10 single point (10 atoms, 5×5×5 k-mesh): 50 s on 4 vCPUs (Intel Xeon).", "Together these used 5.8 vCPU-minutes."]}}